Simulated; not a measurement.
{"formula": "Sr2CuTaO6", "space_group": "Fm-3m", "property": "magnetic ground state among collinear orders", "method": {"name": "r²SCAN", "program": "dft", "known_error": "On insulators without a U in our tests, it told rightly whether a magnet has a net moment or is an antiferromagnet in 124 of 135, missed measured ordered moments by 0.4 μB on average, and gave an order to 9 of 22 that really have none. Its competing phases and elements may have used any of our builds. Put on one zero, their energies agreed within 0.13 meV per atom in nine of ten, but about one magnetic run in fifty ended in another state."}, "notes": ["The moments are spins alone, and a site's is that within a sphere whose radius is about 0.4 of its atom's shortest bond.", "The values with spin–orbit coupling rest on a further run, with no atom moved and the spins started along c. All the others leave it out."], "caution": "Some of these results are doubtful; see the notes after them.", "structure": {"cell": {"a": 7.874}, "sites": [["Sr", "8c", 0.25, 0.25, 0.25], ["Cu", "4a", 0, 0, 0], ["Ta", "4b", 0.5, 0.5, 0.5], ["O", "24e", 0.25, 0, 0]], "relaxed_in": "r²SCAN", "starting_structure": "a calculated one from the Open Quantum Materials Database"}, "values": {"magnetic_order": "antiferromagnetic", "kind_of_order_is_decided_in_this_method": true, "net_moment_μB_per_formula_unit": 0.0, "site_moments_μB": {"Cu": [1.03, -1.03], "O": [0.1, -0.1]}, "with_spin_orbit": {"sizes_of_spin_moments_μB": {"Cu": 1.03}}, "without_it_on_the_same_k_points": {"sizes_of_spin_moments_μB": {"Cu": 1.03}}, "list_of_orders": [{"order": "the ground state's order (spins opposed in half of the Cu–Cu pairs at 5.57 Å)", "energy_meV_per_magnetic_atom": -117}, {"order": "parallel spins", "energy_meV_per_magnetic_atom": 0}, {"order": "spins opposed in 2/3 of the Cu–Cu pairs at 5.57 Å", "energy_meV_per_magnetic_atom": 2.7}, {"order": "no moments", "energy_meV_per_magnetic_atom": 373}]}, "ground_state": {"method": "r²SCAN", "program": "dft", "energy_above_hull_meV_per_atom": 29}, "notes_on_the_results": {"notes": ["By their coarse meshes of k-points, the list's energies can be several meV off.", "Spins are opposed in half of the Cu–Cu pairs at 5.57 Å and in all at 7.87 Å. The spins form alternating (111) layers, 4.5 Å apart.", "This is the lowest state found from four collinear starts. The list's distances and energies, per Cu, are from rougher runs with fewer k-points, on the structure relaxed from parallel spins. With the full k-points, and relaxed only where that promised a gain, this state lies 117 meV per Cu below parallel spins. Relaxing this order promised next to no gain, so its structure is the one to which the parallel start relaxed. In the list, the state at +373 is a metal.", "Without a U, the gap in r²SCAN of a compound with moments on an open d shell can be several times too narrow."]}}